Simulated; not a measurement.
{"formula": "CoAlPaO6", "space_group": "P312", "property": "relaxed structure and formation energy", "method": {"name": "r²SCAN+U (U = 2.3 eV on Co)", "program": "dft", "known_error": "On oxides and halides with a U in our tests, it missed measured formation enthalpies by 0.03 eV per atom and volumes by 1% on average."}, "notes": ["A learned potential took the relaxation's first steps, and DFT finished it. No distortion of lower symmetry was looked for, except any that an order of spins or orbitals brings, so the crystal may be unstable against one.", "The values with spin–orbit coupling rest on a further run, with no atom moved and the spins started along c. All the others leave it out. With Pa to Cm we haven't tested the coupling's effect on the formation energy against measurement, and it can differ much between functionals and between programs.", "The hull is built from a list of measured and predicted phases of these elements, in the same method. Most of those were relaxed by a learned potential and then loosely by DFT, which in a few left the potential's cell as it was.", "The energies of the metals with a U, and of O₂, F₂ and Cl₂, each have a shift that is fitted to measured formation enthalpies.", "Through its 6 O, Co shares edges with 3 Al, and corners with 6 Pa. Through its 6 O, Al shares edges with 3 Co, and corners with 6 Pa. Through its 6 O, Pa shares corners with 6 Co and 6 Al.", "Our list of phases has no other structure of this formula, so none was compared.", "Few compounds of Pa have been made, so a missing competing phase is likelier than usual.", "Protactinium has no stable isotope, so this crystal is radioactive.", "Its gap is called direct or indirect in the zone of the magnetic cell, which is twice as large as the crystal's primitive cell and folds its bands.", "In our tests on oxides, the gap in r²SCAN with a U missed measured ones by 0.5 eV on average, and was about as often too wide as too narrow.", "r²SCAN+U can choose the wrong magnetic order, or give one to a crystal that really has none."], "caution": "Some of these results are doubtful; see the notes after them.", "structure": {"cell": {"a": 4.873, "c": 4.733}, "sites": [["Co", "1a", 0, 0, 0], ["Al", "1c", "1/3", "2/3", 0], ["Pa", "1f", "2/3", "1/3", 0.5], ["O", "6l", 0.0228, 0.3305, 0.7815]], "relaxed_in": "r²SCAN+U (U = 2.3 eV on Co)", "before_relaxation": {"source": "a calculated one from the Alexandria database", "space_group": "P312", "cell": {"a": 4.916, "c": 4.759}, "sites": [["Co", "1a", 0, 0, 0], ["Al", "1c", "1/3", "2/3", 0], ["Pa", "1f", "2/3", "1/3", 0.5], ["O", "6l", 0.0221, 0.3309, 0.7805]]}}, "values": {"formation_energy_eV_per_atom": -2.759, "energy_above_hull_meV_per_atom": 61, "band_gap_eV": 1.66, "gap_is_direct": false, "least_direct_gap_eV": 1.76, "density_g_per_cm3": 7.05, "volume_Å3_per_atom": 10.81, "magnetic_order": "antiferromagnetic", "kind_of_order_is_decided_in_this_method": true, "net_moment_μB_per_formula_unit": 0.0, "formation_energy_with_spin_orbit_eV_per_atom": -2.774, "band_gap_with_spin_orbit_eV": 1.62, "dimensions_of_bonding": 3, "is_polar": false, "nearest_neighbours_Å": {"Co–O": 1.87, "Al–O": 1.89, "Pa–O": 2.19}, "neighbours": {"Co": "6 O at 1.87 Å [CoO₆ octahedron, angles 84 to 92°]", "Al": "6 O at 1.89 Å [AlO₆ octahedron, angles 83 to 93°]", "Pa": "6 O at 2.19 Å [PaO₆ octahedron, angles 87 to 93°]", "O": "1 Co at 1.87 Å, 1 Al at 1.89 Å (Co–O–Al 97°) and 1 Pa at 2.19 Å"}, "shortest_distances_of_other_pairs_Å": {"Co–Al": 2.81, "Co–Pa": 3.68, "Al–Pa": 3.68}, "lowest_mixture_of_other_formulas": [{"formula": "Pa2O5", "space_group": "R-3m", "share_of_atoms": 0.389, "formation_energy_eV_per_atom": -3.954, "structure_is_from": "our own calculations"}, {"formula": "Al2O3", "space_group": "R-3c", "share_of_atoms": 0.278, "formation_energy_eV_per_atom": -3.397, "structure_is_from": "the Materials Project"}, {"formula": "Co3O4", "space_group": "Fd-3m", "share_of_atoms": 0.259, "formation_energy_eV_per_atom": -1.309, "structure_is_from": "the Materials Project"}, {"formula": "O2", "share_of_atoms": 0.074}], "energy_above_that_mixture_meV_per_atom": 61}, "notes_on_the_results": {"notes": ["The formation energy is relative to Co's fitted energy, fcc Al, tetragonal Pa and O₂'s fitted energy.", "Occupations of the d shells' natural orbitals, out of 1 for each spin, with U = 2.3 eV on Co: Co, majority 1.00 × 3, 0.54 × 2 and minority 0.99 × 2, 0.41 × 2, 0.18.", "The electrons with a U may settle in several states, and this is the lowest that a search found in this cell."]}, "run_times": {"relaxation_and_ground_state": ["The learned potential PET-OMat, first guess at the structure, which DFT may not use (9 atoms): 10 s on 4 vCPUs (Intel Xeon).", "r²SCAN+U single point, 21 runs: from 6 s (9 atoms, 80 k-points, light settings) to 3.4 min (9 atoms, 8×8×8 k-mesh, spin-polarised) on 4 vCPUs (Intel Xeon), summing to 17 min.", "r²SCAN+U single point, 6 runs (spin-polarised): from 19 s (18 atoms, 96 k-points, light settings) to 66 s (18 atoms, 245 k-points) on 16 vCPUs (Intel Xeon), summing to 4.0 min.", "r²SCAN+U search for the lowest filling of the orbitals, 3 runs (spin-polarised, light settings): from 21 s (18 atoms, 18 k-points) to 2.9 min (9 atoms, 3×3×3 k-mesh) on 4 vCPUs (Intel Xeon), summing to 3.8 min.", "r²SCAN+U relaxation (9 atoms, 5×5×5 k-mesh, spin-polarised, 6 steps): 1.9 min on 4 vCPUs (Intel Xeon).", "r²SCAN+U relaxation, 3 runs (spin-polarised): from 2.2 min (9 atoms, 6×6×6 k-mesh, 9 steps) to 4.0 min (18 atoms, 108 k-points, 9 steps) on 16 vCPUs (Intel Xeon), summing to 10 min.", "r²SCAN+U single point with band energies, 3 runs (18 atoms, 256 k-points, spin-polarised): from 28 s (bands at 105 k-points) to 73 s (bands at 40 k-points) on 16 vCPUs, summing to 2.5 min.", "r²SCAN+U single point with band energies (18 atoms, 32 k-points, bands at 16 k-points, spin-polarised): 60 s on 4 vCPUs (Intel Xeon).", "r²SCAN+U+SOC single point with band energies (18 atoms, 32 k-points, bands at 16 k-points): 87 s on 16 vCPUs (Intel Xeon).", "Together these used 6.4 vCPU-hours."]}}